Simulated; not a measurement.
{"formula": "Cu2MgSiSe3S", "space_group": "Cm", "property": "electric field gradients and quadrupole couplings", "method": {"name": "r²SCAN", "program": "dft", "known_error": "In our tests on 74 crystals, 83 quadrupole couplings of various elements lay typically 10% from the measured ones, and within 25% four times in five, though small ones can be far off."}, "notes": ["The gradients are for atoms at rest. Vzz is the tensor's principal value of largest size. A coupling is the size of eQVzz/h, for the isotope's tabulated quadrupole moment Q (Stone, IAEA, INDC(NDS)-0833, 2021). A site's number counts its element's sites in the structure's order.", "The remaining notes are on the crystal's structure and ground state.", "r²SCAN puts Cu's and Ag's filled d levels too high, so such a compound's gap is typically 0.6 to 1.1 eV too narrow, and can close."], "values": {"sites": {"Cu": {"Vzz_1e21_V_per_m2": -1.39, "asymmetry": 0.53, "Vzz_axis": "at 22° to its shortest bond (to S)", "isotope": "63Cu", "quadrupole_coupling_size_MHz": 7.37, "highest_NQR_line_MHz": 3.85}, "Mg": {"Vzz_1e21_V_per_m2": 1.17, "asymmetry": 0.25, "isotope": "25Mg", "quadrupole_coupling_size_MHz": 5.63, "highest_NQR_line_MHz": 1.67}, "Si": {"Vzz_1e21_V_per_m2": -0.122, "asymmetry": 0.78}, "Se1": {"Vzz_1e21_V_per_m2": 25.2, "asymmetry": 0.22}, "Se2": {"Vzz_1e21_V_per_m2": 25.2, "asymmetry": 0.02}, "S": {"Vzz_1e21_V_per_m2": 10.4, "asymmetry": 0.17, "isotope": "33S", "quadrupole_coupling_size_MHz": 17.4, "highest_NQR_line_MHz": 8.74}}}, "structure": {"cell": {"a": 7.922, "b": 7.937, "c": 6.629, "beta": 126.18}, "sites": [["Cu", "4b", 0, 0.2359, 0], ["Mg", "2a", 0.4812, 0, 0.4739], ["Si", "2a", 0.9988, 0, 0.4828], ["Se", "2a", 0.6395, 0, 0.2252], ["Se", "4b", 0.1235, 0.2298, 0.7423], ["S", "2a", 0.0955, 0, 0.2384]], "relaxed_in": "r²SCAN", "starting_structure": "a calculated one from the Open Quantum Materials Database"}, "ground_state": {"method": "r²SCAN", "program": "dft", "energy_above_hull_meV_per_atom": 20, "magnetic_order": "none"}, "notes_on_the_results": {"notes": ["By Löwdin's projections, Cu's d orbitals hold 9.84 electrons, and dxy + dx²−y² − (dxz + dyz)/2 − dz² is +0.01, with z along the axis of Vzz. These counts move charge from anions to cations, so they compare only between sites with like neighbours, and to about 0.03 electron. A positive imbalance makes Vzz more positive, but uneven p orbitals, which aren't counted, often outweigh it."]}, "run_times": {"this_property": ["r²SCAN single point with electric field gradients (8 atoms, 245 k-points): 22 s on 4 vCPUs (AMD EPYC).", "r²SCAN single point (8 atoms, 245 k-points): 28 s on 4 vCPUs (AMD EPYC).", "Together these used 3.3 vCPU-minutes."]}}